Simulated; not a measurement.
{"formula": "Fe2RuZnN", "space_group": "P4/mmm", "property": "Mössbauer parameters", "of": {"nucleus": "99Ru"}, "method": {"name": "r²SCAN", "program": "dft", "known_error": "In our tests its isomer shifts missed 11 measured ones by 0.06 mm/s on average, of a range of 1.9."}, "notes": ["The parameters are for atoms at rest. Velocities are for the γ ray of 89.4 keV. The coupling is eQVzz, for the excited level's tabulated quadrupole moment Q of +231 mb (Stone, IAEA, INDC(NDS)-0833, 2021).", "The hyperfine field rests on the calculated magnetic order, leaves out its orbital and dipolar parts, which can be as large, and isn't given as a value. In our tests on two oxides, with parallel spins, it was 0.9 and 2.9 times the measured one.", "The isomer shift is against Ru metal, from the density at the nucleus by a straight line that is fitted to the measured shifts of 11 sites. Four of those are complex ions, which we calculated in salts of our own choice. We haven't compared this nucleus's calculated couplings with measured ones.", "The gradients are those of the magnetic state, whose order, uneven filling of the orbitals or slight distortion can give a site a gradient or an asymmetry that the structure's symmetry forbids.", "The remaining notes are on the crystal's structure and ground state.", "r²SCAN can give a metal moments that are too large, or that the real one lacks, and can choose the wrong order."], "structure": {"cell": {"a": 3.793, "c": 4.023}, "sites": [["Fe", "2e", 0, 0.5, 0.5], ["Ru", "1a", 0, 0, 0], ["Zn", "1c", 0.5, 0.5, 0], ["N", "1b", 0, 0, 0.5]], "relaxed_in": "r²SCAN", "starting_structure": "a calculated one from the Alexandria database"}, "values": {"sites": {"Ru": {"isomer_shift_mm_per_s": -0.51, "quadrupole_coupling_mm_per_s": 0.12, "Vzz_1e21_V_per_m2": 1.52, "asymmetry": 0, "Vzz_axis": "along c (towards a neighbouring N)", "contact_hyperfine_field_T": null}}}, "ground_state": {"method": "r²SCAN", "program": "dft", "energy_above_hull_meV_per_atom": 86, "magnetic_order": "antiferromagnetic"}, "notes_on_the_results": {"notes": ["At Ru the calculation gives a contact hyperfine field of zero.", "By Löwdin's projections, Ru's d orbitals hold 7.52 electrons, and dxy + dx²−y² − (dxz + dyz)/2 − dz² is +0.71, with z along the axis of Vzz. These counts move charge from anions to cations, so they compare only between sites with like neighbours, and to about 0.03 electron. A positive imbalance makes Vzz more positive, but uneven p orbitals, which aren't counted, often outweigh it."]}, "run_times": {"this_property": ["r²SCAN single point with electric field gradients, 2 runs (10 atoms, spin-polarised): 20 s (1,568 k-points) and 37 s (3,150 k-points) on 16 vCPUs (AMD EPYC).", "r²SCAN single point (10 atoms, 768 k-points, spin-polarised): 38 s on 4 vCPUs (AMD EPYC).", "Together these used 18 vCPU-minutes."]}}